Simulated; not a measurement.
{"formula": "Rb4MoF10", "space_group": "Cm", "property": "refractive index and optical absorption", "method": {"name": "r²SCAN by independent particles, moved to HSE06's gap, without excitons, local fields, phonons or spin–orbit coupling", "program": "dft", "known_error": "In our tests on 54 crystals with direct gaps over 1.2 eV, it missed the refractive index measured below the gap by 3% on average, while Abbe numbers were about a quarter too high, and absorption near the edge was often only half the measured."}, "notes": ["The onsets share the error of HSE06's gap. We have no test on such crystals, and in our tests on other compounds of early transition metals HSE06 was usually wider than the measured gap, mostly an edge of absorption, by 0.4 to 1.0 eV.", "Coordinates of k are in the reciprocal axes of the conventional cell.", "The remaining notes are on the crystal's structure and ground state.", "The gap of a halide in r²SCAN is typically 25 to 35% too narrow, by our tests."], "caution": "Some of these results are doubtful; see the notes after them.", "structure": {"cell": {"a": 12.6, "b": 6.634, "c": 9.016, "beta": 129.89}, "sites": [["Rb", "2a", 0, 0, 0], ["Rb", "2a", 0.1408, 0, 0.5634], ["Rb", "2a", 0.3732, 0, 0.1652], ["Rb", "2a", 0.7671, 0, 0.4277], ["Mo", "2a", 0.5432, 0, 0.7456], ["F", "2a", 0.6299, 0, 0.0121], ["F", "2a", 0.6881, 0, 0.7306], ["F", "4b", 0.0661, 0.241, 0.2762], ["F", "4b", 0.139, 0.2391, 0.8508], ["F", "4b", 0.4124, 0.172, 0.7341], ["F", "4b", 0.458, 0.1725, 0.5201]], "relaxed_in": "r²SCAN", "starting_structure": "a guess, made by putting other elements into another crystal's structure, and relaxing or resizing it with learned potentials"}, "values": {"refractive_index_at_long_wavelengths": 1.52, "electronic_permittivity": 2.31, "refractive_index_at_589_nm": 1.55, "refractive_index_at_589_nm_by_polarisation": {"perpendicular to the bc plane": 1.52, "along b": 1.56, "along c": 1.57}, "birefringence_at_long_wavelengths": 0.025, "birefringence_at_589_nm": 0.044, "abbe_number": null, "onset_of_direct_absorption_at_1_per_μm_eV": 2.58, "onset_above_band_gap_eV": 0.01, "onset_of_direct_absorption_at_10_per_μm_eV": 2.81, "direct_absorption_at_589_nm_per_μm": 0, "efficiency_of_an_ideal_solar_cell_0.5_μm_thick_by_direct_absorption_percent": 5.2}, "ground_state": {"method": "r²SCAN", "program": "dft", "energy_above_hull_meV_per_atom": 5, "magnetic_order": "none"}, "notes_on_the_results": {"notes": ["Every transition is moved up by 1.32 eV, which makes the least direct gap 2.57 eV, as in HSE06. That is also its band gap.", "The transition across r²SCAN's least direct gap, at the zone-boundary point k = (1, 0, 0), is forbidden or nearly so: its Kane energy 2|p|²/m is under 0.01 eV. No transition at that point up to 3.0 eV higher has a mean Kane energy of 1 eV.", "Some polarisation reaches 1 per μm at 2.57 eV, and at 2.79 eV all of them do, a spread of 0.22 eV. The first polarisation lies along b and the last perpendicular to the bc plane, 90° apart. In between, the strongest absorption falls back to 0.50 per μm, at 2.74 eV.", "Up to 10 eV, the mean ε₂, smoothed by 0.1 eV, has 7 peaks, of which the lowest in energy and the most prominent are 0.47 at 2.8 eV, 3.6 at 8.4 eV, 3.5 at 9.1 eV and 2.7 at 9.7 eV.", "The mean index rises by 0.0804 from 656 to 486 nm, for an Abbe number of 6.8, which doesn't count, since the crystal absorbs at or near those wavelengths.", "Sunlight (AM1.5G) offers 5.4 mA/cm² above the band gap of 2.57 eV, of which a film 500 nm thick on a mirror, with no reflection at its front, absorbs 2.5. With only the radiative loss of a perfect absorber with that gap, a film's efficiency would be 5.2%. That is as uncertain as the absorption near the edge.", "The shift exceeds the gap that it corrects, so the strength of the absorption near the edge is uncertain.", "The remaining notes are on the crystal's structure and ground state.", "The crystal's relaxation began in space group P1 with 15 atoms in the primitive cell, and ended within 0.03 Å of the higher symmetry of space group Cm."]}, "run_times": {"this_property": ["HSE06 single point (15 atoms, 4×4×4 k-mesh): 38 s on 32 vCPUs (Intel Xeon).", "r²SCAN single point with independent-particle optics (15 atoms, 80 k-points, 122 bands, k·p interpolation between the k-points): 46 s on 16 vCPUs (Intel Xeon).", "r²SCAN single point with independent-particle optics (15 atoms, 80 k-points, 1 k-point for the optics, 27 empty bands): 30 s on 16 vCPUs (Intel Xeon).", "Together these used 41 vCPU-minutes."]}}